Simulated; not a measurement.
{"formula": "Hf6GeSb2", "space_group": "P-62m", "property": "electric field gradients and quadrupole couplings", "method": {"name": "r²SCAN", "program": "dft", "known_error": "In our tests on 74 crystals, 83 quadrupole couplings of various elements lay typically 10% from the measured ones, and within 25% four times in five, though small ones can be far off."}, "notes": ["The gradients are for atoms at rest. Vzz is the tensor's principal value of largest size. A coupling is the size of eQVzz/h, for the isotope's tabulated quadrupole moment Q (Stone, IAEA, INDC(NDS)-0833, 2021). A site's number counts its element's sites in the structure's order.", "Spin–orbit coupling is left out, which can move the gradients at and beside Hf and Sb. In our tests it moved some heavy elements' by next to nothing, and Bi's in Bi₂Se₃ by over half."], "caution": "Some of these results are doubtful; see the notes after them.", "structure": {"cell": {"a": 7.474, "c": 3.902}, "sites": [["Hf", "3f", 0.3979, 0, 0], ["Hf", "3g", 0.7558, 0, 0.5], ["Ge", "1a", 0, 0, 0], ["Sb", "2d", "1/3", "2/3", 0.5]], "relaxed_in": "r²SCAN", "starting_structure": "a guess, made by putting other elements into another crystal's structure, and relaxing or resizing it with learned potentials"}, "values": {"sites": {"Hf1": {"Vzz_1e21_V_per_m2": -14.4, "asymmetry": 0.9, "isotope": "177Hf", "quadrupole_coupling_size_MHz": 1177, "highest_NQR_line_MHz": 230}, "Hf2": {"Vzz_1e21_V_per_m2": 3.8, "asymmetry": 0.4, "isotope": "177Hf", "quadrupole_coupling_size_MHz": 309, "highest_NQR_line_MHz": 65.2}, "Ge": {"Vzz_1e21_V_per_m2": -8.02, "asymmetry": 0.0, "isotope": "73Ge", "quadrupole_coupling_size_MHz": 38.0, "highest_NQR_line_MHz": 6.34}, "Sb": {"Vzz_1e21_V_per_m2": 2.25, "asymmetry": 0.0, "Vzz_axis": "along c", "isotope": "121Sb", "quadrupole_coupling_size_MHz": 29.5, "highest_NQR_line_MHz": 8.86}}}, "ground_state": {"method": "r²SCAN", "program": "dft", "energy_above_hull_meV_per_atom": 0, "magnetic_order": "none"}, "notes_on_the_results": {"notes": ["By Löwdin's projections, Sb's p orbital along the axis of Vzz holds 1.22 electrons, and the two across it 1.23 each on average. These counts move charge from anions to cations, so they compare only between sites with like neighbours, and to about 0.03 electron. In our tests an imbalance of under 0.2 electron followed the gradient poorly.", "At Hf1, Hf2 and Ge, a coarser mesh of k-points may change the gradient by up to a quarter, or by 0.04 × 10²¹ V/m² where it is small.", "Where the asymmetry is near 1, Vzz's sign and axis say little."]}, "run_times": {"this_property": ["r²SCAN single point with electric field gradients (9 atoms, 2,541 k-points): 29 s on 16 vCPUs (AMD EPYC).", "r²SCAN single point with electric field gradients (9 atoms, 1,296 k-points): 57 s on 4 vCPUs (AMD EPYC).", "r²SCAN single point (9 atoms, 637 k-points): 49 s on 4 vCPUs (AMD EPYC).", "Together these used 15 vCPU-minutes."]}}